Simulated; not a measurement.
{"formula": "LaAu2GeSi", "space_group": "I4mm", "property": "Mössbauer parameters", "of": {"nucleus": "197Au"}, "method": {"name": "r²SCAN", "program": "dft", "known_error": "Those of linear gold(I) were 11 to 38% too small, and those of square-planar gold(III) up to 1.9 mm/s off, most of all where the measured one is near zero."}, "notes": ["Spin–orbit coupling is left out, which can move the gradients at and beside Au. In our tests it moved some heavy elements' by next to nothing, and Bi's in Bi₂Se₃ by over half."], "values": {"sites": {"Au": {"isomer_shift_mm_per_s": null, "quadrupole_splitting_mm_per_s": -1.13, "Vzz_1e21_V_per_m2": -9.97, "asymmetry": 0.68, "Vzz_axis": "along c"}}}, "structure": {"cell": {"a": 4.418, "c": 10.38}, "sites": [["La", "2a", 0, 0, 0], ["Au", "4b", 0, 0.5, 0.2439], ["Ge", "2a", 0, 0, 0.392], ["Si", "2a", 0, 0, 0.6247]], "relaxed_in": "r²SCAN", "starting_structure": "a guess, made by putting other elements into another crystal's structure, and relaxing or resizing it with learned potentials"}, "ground_state": {"method": "r²SCAN", "program": "dft", "energy_above_hull_meV_per_atom": 0, "magnetic_order": "none"}, "notes_on_the_results": {"notes": ["The parameters are for atoms at rest. Velocities are for the γ ray of 77.3 keV. The splitting has the sign of eQVzz, for the ground level's tabulated quadrupole moment Q of +547 mb (Stone, IAEA, INDC(NDS)-0833, 2021).", "At Au the isomer shift comes out as +2.26 mm/s.", "By Löwdin's projections in the DFT code, Au's d orbitals hold 9.60 electrons, and dxy + dx²−y² − (dxz + dyz)/2 − dz² is +0.03, with z along the axis of Vzz. These counts move charge from anions to cations, so they compare only between sites with like neighbours, and to about 0.03 electron. A positive imbalance makes Vzz more positive, but uneven p orbitals, which aren't counted, often outweigh it.", "The isomer shift is against a source in Pt, from the density at the nucleus by a straight line that is fitted to the measured shifts of 12 sites. It misses those by nearly a fifth of their range, so the shift isn't given as a value."]}, "run_times": {"this_property": ["r²SCAN single point with electric field gradients (5 atoms, 4,000 k-points): 57 s on 4 vCPUs (Intel Xeon).", "r²SCAN single point with electric field gradients on a coarser k-mesh as a check (5 atoms, 1,944 k-points): 35 s on 4 vCPUs (Intel Xeon).", "r²SCAN single point (5 atoms, 864 k-points): 20 s on 4 vCPUs (AMD EPYC).", "Together these used 7.5 vCPU-minutes."]}}